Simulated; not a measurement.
{"formula": "TlTa3O6(SeO3)2", "space_group": "P-3m1", "property": "refractive index and optical absorption", "method": {"name": "r²SCAN by independent particles, moved to HSE06's gap, without excitons, local fields, phonons or spin–orbit coupling", "program": "dft", "known_error": "In our tests on 54 crystals with direct gaps over 1.2 eV, it missed the refractive index measured below the gap by 3% on average, while Abbe numbers were about a quarter too high, and absorption near the edge was often only half the measured."}, "notes": ["If p, d or f levels of Tl form a band edge, spin–orbit coupling mixes them, which can brighten a weak or forbidden transition, though not one that parity forbids.", "The onsets share the error of HSE06's gap. In our tests on 35 oxides of early transition metals to which it gave over 4 eV, HSE06's gap was always wider than the measured one, mostly an edge of absorption, by 1.0 eV on average.", "The remaining notes are on the crystal's structure and ground state.", "In a wide-gap oxide of Ti, V, Nb, Ta, Mo or W, the gap in r²SCAN is typically 0 to 15% below the measured edge of absorption, by our tests."], "caution": "Some of these results are doubtful; see the notes after them.", "structure": {"cell": {"a": 5.542, "c": 10.209}, "sites": [["Tl", "1a", 0, 0, 0], ["Ta", "1b", 0, 0, 0.5], ["Ta", "2d", "1/3", "2/3", 0.2923], ["Se", "2d", "1/3", "2/3", 0.7616], ["O", "6i", 0.1658, 0.8342, 0.3868], ["O", "6i", 0.4927, 0.5073, 0.838]], "relaxed_in": "r²SCAN", "starting_structure": "a guess, made by putting other elements into another crystal's structure, and relaxing or resizing it with learned potentials"}, "values": {"refractive_index_at_long_wavelengths": 2.02, "electronic_permittivity": 4.07, "refractive_index_at_589_nm": 2.07, "refractive_index_at_589_nm_by_polarisation": {"across c": 2.13, "along c": 1.95}, "birefringence_at_long_wavelengths": 0.165, "birefringence_at_589_nm": 0.184, "abbe_number": 26, "onset_of_direct_absorption_at_1_per_μm_eV": 4.54, "onset_above_band_gap_eV": 0.35, "onset_of_direct_absorption_at_10_per_μm_eV": 4.84, "direct_absorption_at_589_nm_per_μm": 0, "efficiency_of_an_ideal_solar_cell_0.5_μm_thick_by_direct_absorption_percent": 0.0}, "ground_state": {"method": "r²SCAN", "program": "dft", "energy_above_hull_meV_per_atom": 0, "magnetic_order": "none"}, "notes_on_the_results": {"notes": ["Every transition is moved up by 1.01 eV, which makes the least direct gap 4.20 eV, as in HSE06. That is also its band gap, to within 0.02 eV.", "The transition across r²SCAN's least direct gap, at Γ, is forbidden or nearly so: its Kane energy 2|p|²/m is under 0.01 eV. The first transition at that point whose mean Kane energy is 1 eV or more lies 0.66 eV higher.", "Direct absorption that is under 1 per μm, but can still matter in a thick piece, begins at the least direct gap of 4.20 eV.", "The polarisations' onsets lie close together: their spread, from where one reaches 1 per μm to where all do, is 0.03 eV.", "Up to 11 eV, the mean ε₂, smoothed by 0.1 eV, has peaks of 3.1 at 5.3 eV and 6.9 at 7.5 eV.", "Spin–orbit coupling, which is left out, narrows the least direct gap by 0.08 eV, and may move the onsets by as much."]}, "run_times": {"this_property": ["HSE06 single point with band energies (18 atoms, 36 k-points, bands at 6 k-points): 27 s on 16 vCPUs (Intel Xeon).", "r²SCAN single point with independent-particle optics (18 atoms, 75 k-points, 150 bands, k·p interpolation between the k-points): 1.8 min on 4 vCPUs (AMD EPYC).", "r²SCAN single point with independent-particle optics (18 atoms, 75 k-points, 1 k-point for the optics, 45 empty bands): 14 s on 4 vCPUs (AMD EPYC).", "Together these used 15 vCPU-minutes."]}}